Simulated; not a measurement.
{"formula": "ZrNiIn", "space_group": "P-62m", "property": "orbital make-up of the electronic states", "method": {"name": "r²SCAN, with Löwdin's projections of the states", "program": "our DFT code", "known_error": "In our tests on 61 crystals, our DFT code and VASP agreed within 0.05 eV on a centre and 1 point on a share nine times in ten, but another choice of orbitals often changes a share by 10 to 60% of itself, and typically moves a centre by 0.1 eV, or by 0.3 for an early metal's d and 0.7 for a metal's p."}, "notes": ["Our DFT code projects the states on free atoms' orbitals, made orthogonal by Löwdin's method, and our own script averages over energy, so counts and shares are approximate.", "A shell's centre is the mean energy of the middle 80% of its filled states, over all its element's atoms, and its marks are the means around their 10% and 90% points. Its count includes its share of the bonds, so a formally empty shell has one too.", "Energies are from the Fermi level, and states are counted down to −12 eV, or −17 for Zr 4d, In 5s and In 5p. A shell may have gaps between its marks, so its centre is a mean and needn't be a level. Weight in a distant band can pull a mark far out, and the centre too.", "Densities of states are of both spins, and are converged to about 5%, except beside narrow peaks and in dips. Those at the Fermi level are averaged over about 0.1 eV, so beside a steep edge they take in its tail.", "The rest of the states lies in shells that aren't named, such as most elements' outer s, or in no orbital, as between the atoms. Most metals' empty p shells aren't projected on, so their neighbours' counts and shares take in part of that weight.", "These states are calculated without spin–orbit coupling, which would split In 5p."], "values": {"filled_shells": {"Zr 4d": {"electrons_per_atom": 3.1, "centre_eV": -2.21, "lower_mark_eV": -5.1, "upper_mark_eV": -0.5}, "Ni 3d": {"electrons_per_atom": 8.8, "centre_eV": -2.12, "lower_mark_eV": -3.0, "upper_mark_eV": -1.2}, "In 5s": {"electrons_per_atom": 1.1, "centre_eV": -6.43, "lower_mark_eV": -8.5, "upper_mark_eV": -2.9}, "In 5p": {"electrons_per_atom": 2.5, "centre_eV": -2.94, "lower_mark_eV": -6.3, "upper_mark_eV": -0.7}}, "states_at_the_fermi_level_per_eV_per_atom": 0.32, "mean_states_per_eV_per_atom_in_ranges_from_the_fermi_level": {"−1.5 to 0 eV": 0.76, "−0.3 to 0 eV": 0.38, "0 to 0.3 eV": 0.53, "0 to 1.5 eV": 0.7}, "shares_at_the_fermi_level_percent": {"Zr 4d": 49, "Ni 3d": 29, "In 5p": 12, "In 5s": 1, "the rest": 9}, "states_at_the_fermi_level_per_eV_per_atom_of_its_element": {"Zr 4d": 0.47, "Ni 3d": 0.28, "In 5s": 0.011, "In 5p": 0.11}}, "structure": {"cell": {"a": 7.199, "c": 3.541}, "sites": [["Zr", "3f", 0.4032, 0, 0], ["Ni", "1a", 0, 0, 0], ["Ni", "2d", "1/3", "2/3", 0.5], ["In", "3g", 0.7377, 0, 0.5]], "relaxed_in": "r²SCAN", "starting_structure": "a calculated one from the Alexandria database"}, "ground_state": {"method": "r²SCAN", "program": "our DFT code", "energy_above_hull_meV_per_atom": 12, "magnetic_order": "none"}, "notes_on_the_results": {"notes": ["Within 1.5 eV of the Fermi level the density of states, per eV and atom and averaged over about 0.1 eV, is highest (1.13) at −1.40 eV. Within 1.5 eV of the Fermi level it is lowest (0.31) at +0.60 eV.", "The remaining notes are on the crystal's structure and ground state.", "The crystal lies 12 meV per atom above another structure of this formula, one from Alexandria in space group Pmma."]}, "run_times": {"this_property": ["Our DFT code, r²SCAN single point with density of states (9 atoms, 360 k-points, 2,299-point k-mesh for the density of states): 28 s on 16 vCPUs (AMD EPYC)."]}}